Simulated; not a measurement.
{"formula": "C8H9N3O3", "space_group": "P2_1", "property": "spin–orbit splittings at the band edges", "method": {"name": "r²SCAN with spin–orbit coupling", "program": "dft", "known_error": "In our tests on 11 semiconductors with no atom heavier than tellurium, r²SCAN's split-off energies were typically 5% under the measured ones (in Carrier and Wei, arXiv:cond-mat/0403409), while its gaps are usually too narrow, and its spin splittings have had only one test against measurement (Sakano et al., arXiv:1205.3005)."}, "notes": ["The bands, and so the gap, were made self-consistent with spin–orbit coupling, with no atom moved.", "Coordinates of k are in the reciprocal axes of the conventional cell."], "caution": "The crystal's structure or ground state is in some doubt; see the notes after the results.", "values": {"r²SCAN_gap_without_the_coupling_eV": 1.6, "r²SCAN_gap_with_the_coupling_eV": 1.6, "valence_top_at": "zone-boundary point k = (0.5, 0, 0)", "conduction_bottom_at": "zone-boundary point k = (0.5, 0, −0.5)", "valence_spin_splitting_meV": 0, "valence_spin_splitting_coefficient_α_eV_Å": "under 0.05", "conduction_spin_splitting_meV": 0, "conduction_spin_splitting_coefficient_α_eV_Å": "under 0.05"}, "structure": {"cell": {"a": 6.463, "b": 4.968, "c": 12.904, "beta": 94.6}, "sites": [["C", "2a", 0.004, 0.0137, 0.3792], ["C", "2a", 0.035, 0.8379, 0.2982], ["C", "2a", 0.0637, 0.9684, 0.8255], ["C", "2a", 0.1118, 0.1445, 0.7358], ["C", "2a", 0.1766, 0.5, 0.5694], ["C", "2a", 0.1869, 0.0459, 0.9259], ["C", "2a", 0.2923, 0.1356, 0.6816], ["C", "2a", 0.3249, 0.3091, 0.5997], ["H", "2a", 0.1002, 0.4988, 0.1615], ["H", "2a", 0.1216, 0.163, 0.4009], ["H", "2a", 0.0879, 0.7557, 0.8097], ["H", "2a", 0.1754, 0.8518, 0.2577], ["H", "2a", 0.2012, 0.6351, 0.5056], ["H", "2a", 0.2102, 0.6482, 0.9698], ["H", "2a", 0.3094, 0.0839, 0.1067], ["H", "2a", 0.4663, 0.2919, 0.5607], ["H", "2a", 0.4911, 0.8694, 0.0866], ["O", "2a", 0.226, 0.2848, 0.9491], ["O", "2a", 0.4097, 0.408, 0.3539], ["O", "2a", 0.4521, 0.811, 0.7883], ["N", "2a", 0.2411, 0.8433, 0.9895], ["N", "2a", 0.3341, 0.8866, 0.0904], ["N", "2a", 0.4557, 0.9388, 0.7073]], "relaxed_in": "r²SCAN+rVV10", "starting_structure": "a measured one from the Crystallography Open Database"}, "ground_state": {"method": "r²SCAN+rVV10", "program": "dft", "energy_above_hull_meV_per_atom": 366, "magnetic_order": "none"}, "notes_on_the_results": {"notes": ["Without the coupling, neither edge is a threefold level that lies clear of the other bands, so no split-off energy is given.", "Spins at the valence edge: the band's two branches lie within 1 meV of each other. Near the zone-boundary point k = (0.5, 0, 0) they have no splitting that is linear in k, or one with a coefficient under 0.05 eV Å.", "Spins at the conduction edge: the band's two branches lie within 1 meV of each other. Near the zone-boundary point k = (0.5, 0, −0.5) they have no splitting that is linear in k, or one with a coefficient under 0.05 eV Å.", "The remaining notes are on the crystal's structure and ground state.", "Its volume ends 6% smaller than in the measured structure from which it began. The calculation leaves out thermal and zero-point expansion.", "In our tests on crystals of molecules, so narrow a gap in r²SCAN+rVV10 was typically 25 to 40% narrower than HSE06's, which may itself be too narrow."]}, "run_times": {"this_property": ["r²SCAN single point (46 atoms, 24 k-points): 20 s on 4 vCPUs (AMD EPYC).", "r²SCAN single point (46 atoms, 96 k-points): 15 s on 16 vCPUs (AMD EPYC).", "r²SCAN single point with band energies, 2 runs (46 atoms, 24 k-points): 11 s (bands at 11 k-points) and 23 s (bands at 72 k-points) on 16 vCPUs (AMD EPYC).", "r²SCAN+SOC single point with band energies (46 atoms, 24 k-points, with a search for the band edges over many further k-points): 88 s on 16 vCPUs (AMD EPYC).", "Together these used 38 vCPU-minutes."]}}